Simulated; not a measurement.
{"material": "monolayer HfS₂ on HfSiS", "family": "contacts to monolayer semiconductors", "design": {"channel": "HfS2", "contact": "HfSiS", "face": null}, "system": "monolayer HfS₂ on HfSiS", "channel": "HfS₂", "contact": "HfSiS", "contact_structure": "ZrSiS type", "contact_face": "(001)", "method": "One unstrained sheet on a slab of the contact, relaxed in r²SCAN+rVV10 by our DFT code, with 0.1 eV of Gaussian smearing, from a structure that the learned potential PET-MAD had chosen and relaxed. The free sheet's HSE06 band edges, with spin–orbit shifts from r²SCAN in VASP, are placed by the electrostatic potential at the sheet's innermost atoms. The values are the cells' weighted mean.", "check_against_measurements": {"summary": "Against published spectra of 18 monolayers on clean conductors (such as those of Bruix et al.), hole barriers were 0.20 eV off (root mean square, and 0.64 at worst), and the change from one channel to another 0.13 eV off, while three monolayer transistors' electron barriers (Xing et al. and Liu et al.) were 0.16 to 0.63 eV under the calculated ones. The change from one contact to another is much less sure: in those spectra it was 0.23 eV off, no better than predicting no change (0.20), and in devices, mostly of thicker flakes that were calculated as one sheet, it was 0.34 eV off against 0.42, a gain that rests on one laboratory's series, with only 5 of 14 large calculated changes measured at half their size or more. One more measured contact gave no result, as its relaxation didn't settle. A later comparison, with one spectrum each of MoSSe, WSSe, PtTe₂, phosphorene, arsenene and PbI₂ (such as that of Sakano et al.), was worse: their hole barriers were 0.38 eV off (0.73 for phosphorene), and a change of channel 0.41 eV, against 0.73 for predicting none. Beyond those, only the dichalcogenides of Mo and W, PtSe₂, InSe and GaSe were compared. The other properties, the metallic compounds and most of the other contacts weren't.", "properties": {"electron barrier": {"bar": "missed, with an error of 0.23 eV in a change of contact in spectra, against 0.20 for predicting no change, though it met the bar in devices and, over all the spectra, for a change of channel", "least_change_taken_as_resolved": "0.45 eV"}, "hole barrier": {"bar": "missed, with an error of 0.23 eV in a change of contact in spectra, against 0.20 for predicting no change, though it met the bar in devices and, over all the spectra, for a change of channel", "least_change_taken_as_resolved": "0.45 eV"}}, "failed": {"a barrier's change between two contacts, against spectra": "an error in a change of 0.23 eV, against a bar of 0.40 and 0.20 for predicting no change, though it beat that against devices"}}, "limits": "This is an ideal, clean and static contact to an undoped sheet, unlike a metal that is evaporated straight onto one. The free sheet's edges are moved rigidly, which leaves out the contact's screening of the gap and the mixing of their states. Barriers read from transistors can be far lower. Only pure Fe, Co and Ni have spin, and no charge density wave is looked for, though a contact's free top layer can relax into one. The sheet can shift one thin slab's work function by up to about 0.3 eV.", "definitions": "The electron barrier is the sheet's conduction edge less the Fermi level, and the hole barrier the Fermi level less its valence edge. The spacing is between the two facing planes of atoms. The work of separation parts the two without letting either relax.", "free_sheet": {"structure": "1T", "lattice_A": [3.633, 3.633], "ionisation_energy_eV": 6.946, "electron_affinity_eV": 4.893}, "values": {"electron_barrier_eV": 0.267, "hole_barrier_eV": 1.786, "work_function_of_slab_underside_eV": 4.734, "vacuum_level_change_on_adding_sheet_eV": 0.415, "rigid_work_of_separation_J_per_m2": 0.264, "spacing_between_outer_planes_A": 3.266}, "cells": [{"contact_thickness": "2 layers", "contact_strains": [0.0323, -0.0248], "area_A2": 137.18, "weight": 1, "values": {"electron_barrier_eV": 0.267, "hole_barrier_eV": 1.786, "work_function_of_slab_underside_eV": 4.734, "vacuum_level_change_on_adding_sheet_eV": 0.415, "rigid_work_of_separation_J_per_m2": 0.264, "spacing_between_outer_planes_A": 3.266}, "largest_force_eV_per_A": 0.008, "structure_from_learned_potential": {"cell_A": [[-10.9, 0.0, 0.0], [3.633, -12.586, 0.0], [0.0, 0.0, 34.322]], "symbols": ["Hf", "S", "S", "Hf", "S", "S", "Hf", "S", "S", "Hf", "S", "S", "Hf", "S", "S", "Hf", "S", "S", "Hf", "S", "S", "Hf", "S", "S", "Hf", "S", "S", "Hf", "S", "S", "Hf", "S", "S", "Hf", "S", "S", "S", "S", "S", "S", "S", "S", "S", "S", "S", "S", "S", "Hf", "Hf", "Hf", "Hf", "Hf", "Hf", "Hf", "Hf", "Hf", "Hf", "Hf", "Si", "Si", "Si", "Si", "Si", "Si", "Si", "Si", "Si", "Si", "Si", "Si", "Si", "Si", "Si", "Si", "Si", "Si", "Si", "Si", "Si", "Si", "Hf", "Hf", "Hf", "Hf", "Hf", "Hf", "Hf", "Hf", "Hf", "Hf", "Hf", "S", "S", "S", "S", "S", "S", "S", "S", "S", "S", "S", "S", "S", "S", "S", "S", "S", "S", "S", "S", "S", "S", "Hf", "Hf", "Hf", "Hf", "Hf", "Hf", "Hf", "Hf", "Hf", "Hf", "Hf", "Si", "Si", "Si", "Si", "Si", "Si", "Si", "Si", "Si", "Si", "Si", "Si", "Si", "Si", "Si", "Si", "Si", "Si", "Si", "Si", "Si", "Si", "Hf", "Hf", "Hf", "Hf", "Hf", "Hf", "Hf", "Hf", "Hf", "Hf", "Hf", "S", "S", "S", "S", "S", "S", "S", "S", "S", "S", "S"], "positions_A": [[-11.008, -20.93, 25.901], [-11.005, -18.809, 27.295], [-9.181, -19.897, 24.473], [-12.806, -17.78, 25.834], [-12.802, -15.667, 27.242], [-10.978, -16.756, 24.372], [-14.632, -14.627, 25.83], [-14.648, -12.541, 27.274], [-12.827, -13.552, 24.376], [-7.367, -20.92, 25.916], [-7.36, -18.806, 27.318], [-5.556, -19.868, 24.458], [-9.176, -17.784, 25.868], [-9.197, -15.659, 27.249], [-7.35, -16.759, 24.419], [-11.003, -14.632, 25.787], [-10.999, -12.554, 27.248], [-9.183, -13.58, 24.346], [-12.829, -11.479, 25.865], [-12.824, -9.4, 27.322], [-11.025, -10.399, 24.428], [-3.736, -20.925, 25.866], [-3.709, -18.819, 27.288], [-1.91, -19.894, 24.422], [-5.536, -17.775, 25.884], [-5.55, -15.654, 27.27], [-3.725, -16.73, 24.406], [-7.372, -14.639, 25.82], [-7.394, -12.545, 27.255], [-5.557, -13.582, 24.389], [-9.2, -11.484, 25.821], [-9.173, -9.412, 27.294], [-7.381, -10.427, 24.395], [-5.571, -11.492, 25.852], [-5.57, -9.404, 27.3], [-3.753, -10.427, 24.444], [1.32, -8.024, 21.163], [0.34, -11.456, 21.169], [0.011, 0.004, 21.184], [-0.997, -3.423, 21.171], [-1.984, -6.855, 21.154], [-2.957, -10.295, 21.161], [-4.298, -2.291, 21.178], [-5.292, -5.716, 21.177], [-6.264, -9.151, 21.18], [-7.592, -1.146, 21.177], [-8.601, -4.582, 21.172], [-0.82, -9.156, 20.201], [-5.445, -0.004, 20.21], [-2.143, -1.144, 20.218], [-3.142, -4.572, 20.212], [-4.127, -8.006, 20.203], [-5.113, -11.441, 20.206], [-6.444, -3.435, 20.208], [-7.432, -6.867, 20.206], [2.485, -10.301, 20.211], [-9.743, -2.286, 20.209], [0.163, -5.719, 20.202], [0.828, -9.728, 18.077], [-3.798, -0.574, 18.08], [-0.497, -1.715, 18.08], [-1.49, -5.146, 18.077], [-2.477, -8.581, 18.076], [-3.467, -12.015, 18.078], [-4.792, -4.003, 18.079], [-5.782, -7.436, 18.077], [-6.77, -10.87, 18.079], [-8.094, -2.86, 18.079], [1.815, -6.293, 18.077], [-0.331, -7.436, 18.084], [-1.32, -10.871, 18.086], [1.983, -12.014, 18.088], [-2.645, -2.858, 18.088], [-3.636, -6.289, 18.086], [-4.624, -9.724, 18.086], [-5.946, -1.716, 18.087], [-6.938, -5.148, 18.087], [-7.927, -8.582, 18.087], [-9.248, -0.571, 18.088], [0.658, -4.002, 18.086], [1.321, -8.009, 15.953], [0.33, -11.442, 15.953], [0.0, 0.0, 15.953], [-0.991, -3.432, 15.953], [-1.982, -6.865, 15.953], [-2.973, -10.298, 15.953], [-4.294, -2.288, 15.953], [-5.285, -5.721, 15.953], [-6.276, -9.153, 15.953], [-7.597, -1.144, 15.953], [-8.588, -4.577, 15.953], [-0.826, -9.153, 15.057], [-5.45, 0.0, 15.057], [-2.147, -1.144, 15.057], [-3.138, -4.577, 15.057], [-4.129, -8.009, 15.057], [-5.12, -11.442, 15.057], [-6.441, -3.432, 15.057], [-7.432, -6.865, 15.057], [2.477, -10.298, 15.057], [-9.744, -2.288, 15.057], [0.165, -5.721, 15.057], [1.321, -8.009, 13.128], [0.33, -11.442, 13.128], [0.0, 0.0, 13.128], [-0.991, -3.432, 13.128], [-1.982, -6.865, 13.128], [-2.973, -10.298, 13.128], [-4.294, -2.288, 13.128], [-5.285, -5.721, 13.128], [-6.276, -9.153, 13.128], [-7.597, -1.144, 13.128], [-8.588, -4.577, 13.128], [-0.826, -9.153, 12.235], [-5.45, 0.0, 12.235], [-2.147, -1.144, 12.235], [-3.138, -4.577, 12.235], [-4.129, -8.009, 12.235], [-5.12, -11.442, 12.235], [-6.441, -3.432, 12.235], [-7.432, -6.865, 12.235], [2.477, -10.298, 12.235], [-9.744, -2.288, 12.235], [0.165, -5.721, 12.235], [0.826, -9.726, 10.102], [-3.798, -0.572, 10.102], [-0.495, -1.716, 10.102], [-1.486, -5.149, 10.102], [-2.477, -8.581, 10.102], [-3.468, -12.014, 10.102], [-4.789, -4.005, 10.102], [-5.78, -7.437, 10.102], [-6.771, -10.87, 10.102], [-8.092, -2.86, 10.102], [1.817, -6.293, 10.102], [-0.33, -7.437, 10.102], [-1.321, -10.87, 10.102], [1.982, -12.014, 10.102], [-2.642, -2.86, 10.102], [-3.633, -6.293, 10.102], [-4.624, -9.726, 10.102], [-5.945, -1.716, 10.102], [-6.936, -5.149, 10.102], [-7.927, -8.581, 10.102], [-9.248, -0.572, 10.102], [0.661, -4.005, 10.102], [1.321, -8.009, 7.982], [0.33, -11.442, 7.982], [0.0, 0.0, 7.982], [-0.991, -3.432, 7.982], [-1.982, -6.865, 7.982], [-2.973, -10.298, 7.982], [-4.294, -2.288, 7.982], [-5.285, -5.721, 7.982], [-6.276, -9.153, 7.982], [-7.597, -1.144, 7.982], [-8.588, -4.577, 7.982], [-0.826, -9.153, 7.0], [-5.45, 0.0, 7.0], [-2.147, -1.144, 7.0], [-3.138, -4.577, 7.0], [-4.129, -8.009, 7.0], [-5.12, -11.442, 7.0], [-6.441, -3.432, 7.0], [-7.432, -6.865, 7.0], [2.477, -10.298, 7.0], [-9.744, -2.288, 7.0], [0.165, -5.721, 7.0]]}, "structure_after_dft": {"cell_A": [[-10.9, 0.0, 0.0], [3.633, -12.586, 0.0], [0.0, 0.0, 34.322]], "symbols": ["Hf", "S", "S", "Hf", "S", "S", "Hf", "S", "S", "Hf", "S", "S", "Hf", "S", "S", "Hf", "S", "S", "Hf", "S", "S", "Hf", "S", "S", "Hf", "S", "S", "Hf", "S", "S", "Hf", "S", "S", "Hf", "S", "S", "S", "S", "S", "S", "S", "S", "S", "S", "S", "S", "S", "Hf", "Hf", "Hf", "Hf", "Hf", "Hf", "Hf", "Hf", "Hf", "Hf", "Hf", "Si", "Si", "Si", "Si", "Si", "Si", "Si", "Si", "Si", "Si", "Si", "Si", "Si", "Si", "Si", "Si", "Si", "Si", "Si", "Si", "Si", "Si", "Hf", "Hf", "Hf", "Hf", "Hf", "Hf", "Hf", "Hf", "Hf", "Hf", "Hf", "S", "S", "S", "S", "S", "S", "S", "S", "S", "S", "S", "S", "S", "S", "S", "S", "S", "S", "S", "S", "S", "S", "Hf", "Hf", "Hf", "Hf", "Hf", "Hf", "Hf", "Hf", "Hf", "Hf", "Hf", "Si", "Si", "Si", "Si", "Si", "Si", "Si", "Si", "Si", "Si", "Si", "Si", "Si", "Si", "Si", "Si", "Si", "Si", "Si", "Si", "Si", "Si", "Hf", "Hf", "Hf", "Hf", "Hf", "Hf", "Hf", "Hf", "Hf", "Hf", "Hf", "S", "S", "S", "S", "S", "S", "S", "S", "S", "S", "S"], "positions_A": [[-11.004, -20.926, 25.94], [-11.005, -18.807, 27.34], [-9.181, -19.895, 24.503], [-12.807, -17.776, 25.872], [-12.802, -15.663, 27.278], [-10.982, -16.756, 24.408], [-14.63, -14.627, 25.852], [-14.641, -12.547, 27.309], [-12.826, -13.555, 24.402], [-7.366, -20.92, 25.947], [-7.362, -18.807, 27.356], [-5.553, -19.873, 24.491], [-9.177, -17.78, 25.899], [-9.194, -15.656, 27.285], [-7.354, -16.757, 24.447], [-10.999, -14.63, 25.815], [-10.997, -12.554, 27.284], [-9.18, -13.574, 24.378], [-12.823, -11.48, 25.888], [-12.821, -9.406, 27.363], [-11.018, -10.399, 24.458], [-3.734, -20.922, 25.91], [-3.714, -18.815, 27.333], [-1.908, -19.895, 24.464], [-5.539, -17.774, 25.911], [-5.549, -15.655, 27.302], [-3.727, -16.736, 24.436], [-7.368, -14.634, 25.844], [-7.388, -12.548, 27.294], [-5.555, -13.573, 24.418], [-9.192, -11.482, 25.854], [-9.176, -9.414, 27.339], [-7.372, -10.421, 24.435], [-5.561, -11.488, 25.886], [-5.566, -9.405, 27.349], [-3.748, -10.419, 24.474], [1.317, -8.024, 21.168], [0.338, -11.457, 21.173], [0.008, 0.004, 21.189], [-1.0, -3.421, 21.174], [-1.985, -6.854, 21.159], [-2.958, -10.295, 21.164], [-4.297, -2.291, 21.183], [-5.293, -5.714, 21.184], [-6.266, -9.15, 21.186], [-7.593, -1.146, 21.182], [-8.603, -4.582, 21.178], [-0.823, -9.156, 20.188], [-5.447, -0.003, 20.198], [-2.146, -1.144, 20.205], [-3.142, -4.572, 20.199], [-4.13, -8.006, 20.193], [-5.117, -11.442, 20.198], [-6.442, -3.432, 20.202], [-7.432, -6.865, 20.197], [2.481, -10.301, 20.2], [-9.745, -2.287, 20.199], [0.162, -5.72, 20.19], [0.828, -9.728, 18.067], [-3.797, -0.574, 18.069], [-0.496, -1.715, 18.07], [-1.488, -5.146, 18.067], [-2.477, -8.581, 18.066], [-3.467, -12.015, 18.069], [-4.791, -4.003, 18.07], [-5.781, -7.436, 18.069], [-6.77, -10.87, 18.07], [-8.093, -2.86, 18.07], [1.817, -6.294, 18.068], [-0.33, -7.437, 18.074], [-1.32, -10.872, 18.076], [1.983, -12.015, 18.079], [-2.643, -2.859, 18.078], [-3.634, -6.291, 18.077], [-4.624, -9.725, 18.077], [-5.945, -1.717, 18.078], [-6.937, -5.148, 18.079], [-7.926, -8.582, 18.078], [-9.248, -0.572, 18.079], [0.66, -4.003, 18.077], [1.321, -8.009, 15.928], [0.33, -11.442, 15.928], [0.0, 0.0, 15.928], [-0.991, -3.432, 15.928], [-1.982, -6.865, 15.928], [-2.973, -10.298, 15.928], [-4.294, -2.288, 15.928], [-5.285, -5.721, 15.928], [-6.276, -9.153, 15.928], [-7.597, -1.144, 15.928], [-8.588, -4.577, 15.928], [-0.826, -9.153, 15.042], [-5.45, 0.0, 15.042], [-2.147, -1.144, 15.042], [-3.138, -4.577, 15.042], [-4.129, -8.009, 15.042], [-5.12, -11.442, 15.042], [-6.441, -3.432, 15.042], [-7.432, -6.865, 15.042], [2.477, -10.298, 15.042], [-9.744, -2.288, 15.042], [0.165, -5.721, 15.042], [1.321, -8.009, 13.128], [0.33, -11.442, 13.128], [0.0, 0.0, 13.128], [-0.991, -3.432, 13.128], [-1.982, -6.865, 13.128], [-2.973, -10.298, 13.128], [-4.294, -2.288, 13.128], [-5.285, -5.721, 13.128], [-6.276, -9.153, 13.128], [-7.597, -1.144, 13.128], [-8.588, -4.577, 13.128], [-0.826, -9.153, 12.243], [-5.45, 0.0, 12.243], [-2.147, -1.144, 12.243], [-3.138, -4.577, 12.243], [-4.129, -8.009, 12.243], [-5.12, -11.442, 12.243], [-6.441, -3.432, 12.243], [-7.432, -6.865, 12.243], [2.477, -10.298, 12.243], [-9.744, -2.288, 12.243], [0.165, -5.721, 12.243], [0.826, -9.726, 10.097], [-3.798, -0.572, 10.097], [-0.495, -1.716, 10.097], [-1.486, -5.149, 10.097], [-2.477, -8.581, 10.097], [-3.468, -12.014, 10.097], [-4.789, -4.005, 10.097], [-5.78, -7.437, 10.097], [-6.771, -10.87, 10.097], [-8.092, -2.86, 10.097], [1.817, -6.293, 10.097], [-0.33, -7.437, 10.097], [-1.321, -10.87, 10.097], [1.982, -12.014, 10.097], [-2.642, -2.86, 10.097], [-3.633, -6.293, 10.097], [-4.624, -9.726, 10.097], [-5.945, -1.716, 10.097], [-6.936, -5.149, 10.097], [-7.927, -8.581, 10.097], [-9.248, -0.572, 10.097], [0.661, -4.005, 10.097], [1.321, -8.009, 7.976], [0.33, -11.442, 7.976], [0.0, 0.0, 7.976], [-0.991, -3.432, 7.976], [-1.982, -6.865, 7.976], [-2.973, -10.298, 7.976], [-4.294, -2.288, 7.976], [-5.285, -5.721, 7.976], [-6.276, -9.153, 7.976], [-7.597, -1.144, 7.976], [-8.588, -4.577, 7.976], [-0.826, -9.153, 6.979], [-5.45, 0.0, 6.979], [-2.147, -1.144, 6.979], [-3.138, -4.577, 6.979], [-4.129, -8.009, 6.979], [-5.12, -11.442, 6.979], [-6.441, -3.432, 6.979], [-7.432, -6.865, 6.979], [2.477, -10.298, 6.979], [-9.744, -2.288, 6.979], [0.165, -5.721, 6.979]]}}], "notes_on_the_results": {"notes": ["in the slab's own method the sheet's conduction edge lies at +0.08 eV from the Fermi level, so with 0.1 eV of smearing electrons enter that band and hold the Fermi level there; the electron barrier uses HSE06's edge with its spin–orbit shift, which lies at +0.19 eV from that one"]}, "run_times": ["starting structure from the learned potential PET-MAD (168 atoms): 44 s on 16 vCPUs (Intel Xeon).", "r²SCAN+rVV10 relaxation in our DFT code (168 atoms): 981 s on 60 vCPUs (Intel Xeon).", "r²SCAN+rVV10 single point in our DFT code (168 atoms): 357 s on 60 vCPUs (Intel Xeon).", "r²SCAN+rVV10 single points on the whole and its two parts in our DFT code (168 atoms): 546 s on 60 vCPUs (AMD EPYC)."]}